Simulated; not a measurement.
{"formula": "VOF3", "space_group": "P4_1", "property": "relaxed structure and formation energy", "method": {"name": "r²SCAN", "program": "dft", "known_error": "On oxides and halides in our tests, it missed measured formation enthalpies by 0.07 eV per atom and volumes by 1% on average. Its competing phases and elements may have used any of our builds. Put on one zero, their energies agreed within 0.13 meV per atom in nine of ten, but about one magnetic run in fifty ended in another state."}, "notes": ["The hull is built from a list of measured and predicted phases of these elements, in the same method. Most of those were relaxed by a learned potential and then loosely by DFT, which in a few left the potential's cell as it was.", "In our tests the cohesive energies of 22 transition metals missed by 0.4 eV per atom on average, and a compound carries its elements' errors in proportion.", "A label such as F1 counts that element's sites, in the structure's order.", "The formation energy is relative to bcc V, O₂ molecules and F₂ molecules.", "In our tests on thirteen oxides of pentavalent V, the gap in r²SCAN was from 13% narrower than the measured one to 30% wider, and more often wider."], "values": {"formation_energy_eV_per_atom": -2.856, "energy_above_hull_meV_per_atom": 11, "cohesive_energy_eV_per_atom": 4.89, "band_gap_eV": 3.53, "gap_is_direct": true, "least_direct_gap_eV": 3.53, "density_g_per_cm3": 3.34, "volume_Å3_per_atom": 12.32, "magnetic_order": "none", "dimensions_of_bonding": 3, "is_polar": true, "nearest_neighbours_Å": {"V–O": 1.54, "V–F": 1.73}, "neighbours": {"V": "1 O at 1.54 Å and 5 F (4 at 1.73 to 1.95 and 1 at 2.42 Å) [VOF₅ octahedron, uneven bonds, angles 77 to 103°]", "O": "1 V at 1.54 Å", "F1": "2 V at 1.95 Å (142° apart)", "F2": "1 V at 1.73 Å", "F3": "2 V at 1.78 and 2.42 Å (149° apart)"}, "shortest_distances_of_other_pairs_Å": {"V–V": 3.69}, "lowest_mixture_of_other_formulas": [{"formula": "V6O5F19", "space_group": "P1", "share_of_atoms": 0.857, "formation_energy_eV_per_atom": -2.888, "structure_is_from": "the Materials Project"}, {"formula": "V2O3F4", "space_group": "C2/c", "share_of_atoms": 0.129, "formation_energy_eV_per_atom": -2.771, "structure_is_from": "our own calculations"}, {"formula": "O2", "space_group": "C2/m", "share_of_atoms": 0.014, "formation_energy_eV_per_atom": -0.028, "structure_is_from": "the Materials Project"}], "energy_above_that_mixture_meV_per_atom": -24}, "measured": ["Measured on VOF3 (phase not stated): density 2.459 g/cm³ (293 K, pycnometry).", "Measured on VOF3 (P21/c): volume 13.02 Å³/atom (183 K, diffraction)."], "structure": {"cell": {"a": 5.234, "c": 8.991}, "sites": [["V", "4a", 0.0569, 0.3912, 0], ["O", "4a", 0.2, 0.5607, 0.4206], ["F", "4a", 0.074, 0.8394, 0.6526], ["F", "4a", 0.0621, 0.6283, 0.1337], ["F", "4a", 0.2738, 0.5553, 0.8803]], "relaxed_in": "r²SCAN", "before_relaxation": {"source": "a calculated one from the Materials Project", "space_group": "P4_1", "cell": {"a": 5.36, "c": 9.212}, "sites": [["V", "4a", 0.0794, 0.3896, 0], ["O", "4a", 0.1718, 0.5749, 0.4121], ["F", "4a", 0.0695, 0.814, 0.6577], ["F", "4a", 0.0737, 0.6456, 0.1205], ["F", "4a", 0.2972, 0.5516, 0.8789]]}}, "notes_on_the_results": {"notes": ["DFT reaches this structure both by itself and after a learned potential has taken the relaxation's first steps. No distortion of lower symmetry was looked for, except any that an order of spins or orbitals brings, so the crystal may be unstable against one.", "Through its 1 O and 5 F, V shares corners with 4 V (V–F–V 142 to 149°).", "The crystal lies 11 meV per atom above another structure of this formula, one from our own calculations in space group P2_1/c. That structure has a formation energy of −2.867 eV per atom and 13.6 Å³ per atom, and is listed with 20 atoms in its primitive cell. On its own mesh of k-points, that structure's gap is 3.9 eV in r²SCAN.", "Another structure of this formula, one from the Materials Project in space group P2_1/c, lies 3 meV per atom above the crystal, which counts as a tie, and its volume is about 12% larger.", "No moments survive from a start with parallel spins.", "The band gap is direct, at Γ."]}, "run_times": {"relaxation_and_ground_state": ["The learned potential PET-OMat, first guess at the structure, which DFT may not use (20 atoms): 11 s on 4 vCPUs (AMD EPYC).", "r²SCAN single point, 3 runs (20 atoms): from 21 s (150 k-points) to 23 s (36 k-points, spin-polarised) on 4 vCPUs (Intel Xeon), summing to 67 s.", "r²SCAN relaxation, 2 runs (20 atoms, 36 k-points): 29 s (6 steps) and 34 s (9 steps) on 4 vCPUs (Intel Xeon).", "r²SCAN single point with band energies (20 atoms, 36 k-points, bands at 51 k-points): 13 s on 16 vCPUs (Intel Xeon).", "r²SCAN single point with band energies (20 atoms, 36 k-points, bands at 22 k-points): 23 s on 4 vCPUs (Intel Xeon).", "Together these used 14 vCPU-minutes."]}}